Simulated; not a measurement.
{"material": "amorphous SiO₂/largely crystalline HfO₂ with an oxide layer of Th", "family": "dipole layers between amorphous silica and largely crystalline hafnia", "design": {"dopant": "Th", "codopant": null, "share": 50}, "added_cations_1e14_per_cm2": {"Th": 7.26}, "method": "Learned potentials made this structure. NEP89 quenched the two films, and PET-MAD relaxed them, and then, with every mass set to 25 u, melted the middle of the stack at 5000 K, held it at 3200 K for 4.5 ps, cooled it to 1400 K in 9 ps and then to 100 K, and relaxed it. r²SCAN at 500 eV (PAW, Γ point, dipole correction) then relaxed it for up to 12 steps, towards 0.12 eV/Å. Atoms tagged 0 stayed where the potentials put them, and those tagged 2 moved as one body. The undoped stacks' and crystalline oxides' values were calculated beforehand in the DFT code, with the same PAW files. A threshold shift is the vacuum step of a blank, which is the same stack with a layer of HfO₂, less this stack's.", "check_against_measurements": "This method missed its check: for six elements, differences between mean shifts were 0.32 V off, where 0.25 was allowed and predicting no change gives 0.44. That supports a large change's direction, and not its size. The other quantities are unchecked. No measured shift was compared for Th.", "limits": "There is no silicon channel, gate metal or fixed charge, and the layer was put at the interface by hand. The potentials have no explicit long-range electrostatics. PET-MAD's energies favour large dipoles more than r²SCAN's do, so it probably exaggerates differences between layers. The slab's free faces can set its gap. The melt's height is fixed by an assumed volume for each oxide, which the added thickness mostly repeats.", "note": "This is one small glass. Its step scatters from glass to glass by 0.6 to 1.2 V, depending on the layer, so only the mean of many is a prediction. A state's shares are as the DFT code divides it among the atoms, and another division would give other shares.", "zero_of_the_shifts": "The blank only adds HfO₂ to HfO₂, which should shift nothing, yet its vacuum step lies 0.26 ± 0.05 V from that of the stack with no layer, for an unknown cause. So the zero of these shifts is unsure by about that much, and those from the blank were mostly more negative than the measured ones.", "threshold_shift_of_all_cells_V": {"mean": -0.469, "standard_error": 0.066, "cells": 127, "mean_from_the_stack_with_no_layer": -0.197}, "r2SCAN": {"vacuum_step_hafnia_less_silica_eV": -1.66, "slab_gap_eV": 3.631, "highest_filled_state_shares": {"O": 0.94, "Si": 0.01, "Hf": 0.02, "Th": 0.04}, "lowest_empty_state_shares": {"O": 0.42, "Si": 0.0, "Hf": 0.57, "Th": 0.01}, "threshold_shift_V": 0.264, "largest_force_left_eV_per_angstrom": 0.375, "dopants": {"Th": {"effective_coordination_number": 6.02, "oxygen_bond_angstrom": 2.359, "share_of_its_oxygens_on_Si": 0.51, "share_of_its_oxygens_on_Hf": 0.56}}, "Si_O_Si_bridges": 39, "oxygens_on_one_Si": 18, "O_O_bonds": 0}, "structure_from_the_learned_potentials": {"cell_angstrom": [10.5, 10.5, 30.0], "elements": "O O Si O Si O O O O O Si Si O O O O O O O Si O O Si O O O O O Si O O O O Si O Si O Si O O Si O O O Si O O O Si O Si Si Si Si Si O O O O O O O O O Si Si Si Si O Si O Si O O O Hf O O O O O O O Hf Hf O O O O O Hf Hf O O O O O O Hf Hf O O Hf O Hf O O Hf Hf O Hf Hf O O Hf O Hf O O Hf O O O O O O Hf O Hf O O Hf O O O Hf O Hf Hf O O Hf Hf O O O Th O O O Th O Th Th O Th O O O Th O O O Th O O Th O", "tags": "111011001000011111000100110010101011101010011011010000000011000001111111212212121112222111212211112111111221122112221222212122221122111211222112111111111111111111111111", "positions_angstrom": [[5.213, 4.218, 13.541], [10.14, 4.356, 9.641], [1.236, 0.685, 9.472], [2.556, 7.418, 8.911], [1.609, 1.315, 12.315], [3.519, 2.806, 15.469], [2.048, 0.667, 8.084], [3.734, 3.728, 6.151], [1.251, 9.643, 9.998], [0.396, 8.59, 7.867], [4.088, 7.032, 8.561], [5.14, 9.681, 7.032], [4.251, 5.845, 7.474], [2.194, 2.644, 12.979], [5.386, 8.976, 14.762], [10.302, 1.382, 9.165], [0.5, 7.154, 10.219], [3.978, 6.405, 13.848], [7.866, 5.01, 7.762], [4.957, 4.532, 6.835], [5.914, 10.472, 8.234], [8.285, 10.405, 9.387], [1.022, 4.642, 8.724], [4.654, 8.32, 7.771], [8.376, 1.788, 11.021], [6.53, 8.757, 10.382], [7.579, 8.41, 8.062], [7.849, 2.363, 8.501], [3.813, 3.624, 16.828], [9.134, 9.117, 5.99], [5.528, 0.708, 13.384], [1.551, 3.405, 7.813], [7.498, 4.308, 10.115], [1.189, 8.236, 9.215], [9.309, 3.784, 12.164], [1.648, 6.253, 10.981], [6.048, 6.502, 12.135], [7.139, 3.821, 8.581], [2.157, 7.065, 17.79], [9.204, 5.132, 5.619], [5.487, 5.841, 13.531], [6.347, 9.361, 5.956], [3.873, 10.435, 6.359], [2.09, 5.095, 9.873], [5.569, 7.709, 11.167], [7.524, 7.031, 5.875], [8.942, 6.097, 11.508], [1.884, 1.49, 10.704], [2.306, 0.413, 6.501], [7.484, 9.333, 13.263], [7.704, 5.474, 6.213], [7.001, 9.549, 9.057], [0.225, 5.644, 6.006], [2.143, 3.384, 6.271], [7.676, 8.526, 6.437], [5.615, 3.677, 8.052], [6.231, 4.824, 5.807], [2.024, 1.841, 5.767], [4.851, 6.871, 9.961], [7.987, 2.522, 16.585], [0.423, 7.21, 5.55], [0.58, 5.734, 7.6], [1.295, 9.807, 5.835], [1.266, 4.502, 5.442], [0.193, 8.676, 6.275], [3.616, 6.534, 17.318], [8.962, 4.684, 10.757], [8.728, 1.425, 9.496], [10.442, 1.26, 12.545], [9.088, 2.175, 12.414], [2.149, 10.413, 12.9], [5.905, 9.641, 13.35], [9.225, 6.92, 22.724], [2.866, 3.254, 18.057], [7.475, 9.672, 24.497], [5.728, 8.384, 24.117], [8.674, 9.907, 19.348], [2.229, 4.4, 22.534], [4.199, 5.853, 18.655], [3.979, 1.99, 24.556], [6.78, 8.014, 20.294], [3.438, 5.188, 16.351], [7.923, 9.579, 16.297], [9.231, 3.141, 24.122], [0.476, 0.556, 23.023], [5.733, 4.392, 22.537], [0.481, 1.99, 24.551], [3.327, 2.988, 20.415], [0.937, 0.63, 20.828], [8.459, 5.041, 16.561], [9.226, 8.384, 24.116], [9.039, 8.138, 19.966], [3.972, 9.674, 24.492], [7.476, 7.232, 24.544], [6.66, 6.145, 14.618], [0.001, 0.886, 15.392], [4.074, 5.732, 21.012], [6.437, 1.103, 20.075], [7.477, 5.801, 23.017], [0.324, 6.936, 16.839], [7.73, 5.653, 20.851], [4.064, 0.571, 20.945], [5.832, 6.142, 20.049], [8.654, 3.418, 18.925], [2.078, 9.446, 20.395], [3.974, 7.234, 24.543], [3.977, 4.429, 24.489], [5.207, 2.563, 20.759], [1.751, 1.897, 19.477], [0.472, 9.675, 24.488], [3.975, 5.803, 23.017], [9.987, 3.538, 16.729], [3.858, 8.473, 20.204], [7.481, 1.988, 24.558], [3.977, 0.556, 23.029], [0.478, 4.431, 24.485], [7.145, 4.138, 17.816], [5.731, 9.642, 22.539], [2.228, 6.922, 22.719], [5.731, 3.138, 24.124], [2.23, 1.67, 22.735], [9.246, 7.359, 15.35], [5.726, 6.916, 22.727], [0.253, 5.832, 20.825], [2.224, 9.646, 22.534], [9.229, 4.395, 22.534], [2.23, 3.142, 24.12], [5.73, 1.667, 22.742], [1.249, 0.193, 16.747], [8.175, 1.862, 13.695], [9.228, 1.67, 22.738], [7.478, 0.553, 23.03], [6.008, 3.983, 19.66], [9.179, 7.319, 18.2], [0.419, 5.008, 17.756], [2.226, 8.386, 24.113], [6.664, 6.073, 18.197], [5.456, 9.603, 20.263], [0.476, 5.805, 23.012], [7.481, 4.428, 24.492], [9.221, 9.645, 22.537], [9.416, 4.412, 20.478], [4.67, 9.712, 16.445], [0.477, 7.235, 24.539], [1.31, 6.551, 15.036], [4.919, 8.804, 12.261], [2.524, 8.336, 13.519], [2.7, 7.317, 11.579], [2.283, 0.042, 18.623], [1.165, 5.477, 12.346], [2.505, 4.452, 14.123], [5.694, 9.684, 18.259], [6.11, 2.388, 14.66], [7.588, 0.615, 17.891], [2.864, 10.037, 15.767], [9.379, 9.79, 14.411], [0.632, 3.378, 20.21], [5.735, 0.89, 16.304], [0.505, 8.355, 20.22], [2.262, 5.111, 19.82], [4.62, 7.63, 16.748], [0.204, 8.254, 13.298], [5.439, 3.559, 16.914], [7.288, 7.315, 16.418], [0.355, 8.992, 16.626], [0.493, 1.923, 17.789], [9.78, 6.057, 13.559], [0.237, 4.088, 14.978]]}, "structure_after_r2SCAN": {"cell_angstrom": [10.5, 10.5, 30.0], "elements": "O O Si O Si O O O O O Si Si O O O O O O O Si O O Si O O O O O Si O O O O Si O Si O Si O O Si O O O Si O O O Si O Si Si Si Si Si O O O O O O O O O Si Si Si Si O Si O Si O O O Hf O O O O O O O Hf Hf O O O O O Hf Hf O O O O O O Hf Hf O O Hf O Hf O O Hf Hf O Hf Hf O O Hf O Hf O O Hf O O O O O O Hf O Hf O O Hf O O O Hf O Hf Hf O O Hf Hf O O O Th O O O Th O Th Th O Th O O O Th O O O Th O O Th O", "tags": "111011001000011111000100110010101011101010011011010000000011000001111111212212121112222111212211112111111221122112221222212122221122111211222112111111111111111111111111", "positions_angstrom": [[5.45, 4.27, 13.44], [10.144, 4.363, 9.647], [1.235, 0.678, 9.455], [2.556, 7.418, 8.911], [1.732, 1.319, 12.228], [3.825, 2.859, 15.305], [2.048, 0.667, 8.084], [3.734, 3.728, 6.151], [1.215, 9.646, 9.996], [0.396, 8.59, 7.867], [4.088, 7.032, 8.561], [5.14, 9.681, 7.032], [4.251, 5.845, 7.474], [2.442, 2.582, 12.879], [5.629, 9.169, 14.929], [10.313, 1.386, 9.137], [0.506, 7.145, 10.208], [4.129, 6.435, 13.791], [7.866, 5.01, 7.762], [4.957, 4.532, 6.835], [5.914, 10.472, 8.234], [8.294, 10.397, 9.382], [1.022, 4.642, 8.724], [4.654, 8.32, 7.771], [8.413, 1.801, 10.98], [6.493, 8.812, 10.393], [7.579, 8.41, 8.062], [7.849, 2.363, 8.501], [4.154, 3.744, 16.611], [9.134, 9.117, 5.99], [5.62, 0.689, 13.284], [1.551, 3.405, 7.813], [7.501, 4.322, 10.113], [1.189, 8.236, 9.215], [9.286, 3.823, 12.162], [1.657, 6.246, 10.967], [6.174, 6.529, 12.079], [7.139, 3.821, 8.581], [2.257, 6.739, 17.772], [9.204, 5.132, 5.619], [5.644, 5.894, 13.496], [6.347, 9.361, 5.956], [3.873, 10.435, 6.359], [2.109, 5.096, 9.848], [5.58, 7.724, 11.174], [7.524, 7.031, 5.875], [8.955, 6.133, 11.522], [1.968, 1.494, 10.623], [2.306, 0.413, 6.501], [7.536, 9.238, 13.245], [7.704, 5.474, 6.213], [7.001, 9.549, 9.057], [0.225, 5.644, 6.006], [2.143, 3.384, 6.271], [7.676, 8.526, 6.437], [5.615, 3.677, 8.052], [6.231, 4.824, 5.807], [2.024, 1.841, 5.767], [4.855, 6.894, 9.966], [8.264, 2.692, 16.213], [0.423, 7.21, 5.55], [0.58, 5.734, 7.6], [1.295, 9.807, 5.835], [1.266, 4.502, 5.442], [0.193, 8.676, 6.275], [3.75, 6.563, 17.157], [8.961, 4.737, 10.748], [8.741, 1.416, 9.459], [10.558, 1.373, 12.442], [9.163, 2.214, 12.331], [2.094, 10.366, 12.809], [5.981, 9.628, 13.386], [9.745, 6.737, 22.376], [3.244, 3.328, 17.868], [7.995, 9.489, 24.15], [6.248, 8.2, 23.77], [9.061, 10.088, 19.207], [2.749, 4.217, 22.187], [4.571, 5.884, 18.363], [4.499, 1.807, 24.209], [7.369, 7.993, 20.145], [3.651, 5.255, 16.132], [8.262, 9.913, 16.03], [9.751, 2.958, 23.774], [0.996, 0.373, 22.676], [6.253, 4.208, 22.19], [1.001, 1.807, 24.203], [3.892, 2.799, 20.149], [1.496, 0.416, 20.457], [9.169, 5.175, 16.361], [9.746, 8.201, 23.769], [9.541, 8.354, 19.867], [4.492, 9.491, 24.144], [7.996, 7.049, 24.197], [6.803, 6.259, 14.59], [0.203, 0.82, 15.288], [4.663, 5.463, 20.697], [6.744, 1.126, 19.744], [7.997, 5.618, 22.67], [0.34, 6.792, 16.808], [8.173, 5.473, 20.523], [4.435, 0.206, 20.627], [6.298, 6.221, 19.709], [8.915, 3.253, 18.567], [2.733, 9.299, 20.063], [4.494, 7.051, 24.196], [4.497, 4.246, 24.142], [5.774, 2.759, 20.46], [2.256, 1.802, 19.26], [0.992, 9.492, 24.141], [4.495, 5.62, 22.67], [10.334, 3.37, 16.614], [4.524, 8.197, 19.861], [8.001, 1.805, 24.211], [4.497, 0.373, 22.682], [0.998, 4.248, 24.138], [7.56, 4.333, 17.395], [6.251, 9.459, 22.192], [2.748, 6.739, 22.372], [6.251, 2.955, 23.777], [2.75, 1.487, 22.388], [9.308, 7.572, 15.263], [6.246, 6.733, 22.38], [0.804, 5.73, 20.574], [2.744, 9.463, 22.186], [9.749, 4.212, 22.187], [2.75, 2.959, 23.772], [6.25, 1.484, 22.395], [1.461, 0.067, 16.569], [8.308, 1.736, 13.594], [9.748, 1.488, 22.39], [7.998, 0.37, 22.683], [6.458, 4.047, 19.197], [9.465, 7.421, 18.164], [0.514, 4.809, 18.025], [2.746, 8.203, 23.766], [7.05, 6.246, 17.847], [5.996, 9.512, 19.965], [0.996, 5.622, 22.665], [8.001, 4.245, 24.145], [9.741, 9.462, 22.19], [9.952, 4.381, 19.939], [4.636, 9.944, 16.564], [0.997, 7.052, 24.192], [1.319, 6.452, 14.95], [4.952, 8.764, 12.362], [2.583, 8.325, 13.53], [2.726, 7.273, 11.588], [3.052, -0.037, 18.183], [1.16, 5.417, 12.293], [2.652, 4.446, 13.958], [6.257, 9.501, 17.95], [6.212, 2.392, 14.514], [7.917, 0.812, 17.681], [3.03, 10.147, 15.42], [9.547, 9.916, 14.049], [1.091, 3.176, 20.055], [5.819, 1.064, 16.397], [1.066, 8.33, 19.965], [2.724, 5.019, 19.596], [4.455, 7.868, 16.626], [0.301, 8.206, 13.18], [5.787, 3.799, 16.595], [7.331, 7.786, 16.196], [0.766, 8.801, 16.598], [0.915, 1.806, 17.66], [9.832, 6.101, 13.59], [0.654, 3.874, 14.941]]}, "run_times": ["melt and quench of 2 cells with the learned potential PET-MAD, 64 runs (168 atoms): 2,776 to 5,001 s each on 4 vCPUs (AMD EPYC, Intel Xeon).", "r²SCAN relaxation, 127 runs (168 atoms): 162 to 802 s each on 16 vCPUs (AMD EPYC, Intel Xeon).", "HSE06 single point, 4 runs (168 atoms): 509 to 933 s each on 16 vCPUs (AMD EPYC, Intel Xeon)."]}